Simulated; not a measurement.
{"formula": "DyFeGe2O7", "space_group": "C2/m", "property": "magnetic ground state among collinear orders", "method": {"name": "r²SCAN+U (U = 2.5 eV on Fe)", "program": "our DFT code", "known_error": "On oxides and halides with a U in our tests, it told rightly whether a magnet has a net moment or is an antiferromagnet in 158 of 184, missed measured ordered moments by 0.3 μB on average, and gave an order to 10 of 11 that really have none. Its competing phases and elements may have used any of our builds. Put on one zero, their energies agreed within 0.13 meV per atom in nine of ten, but about one magnetic run in fifty ended in another state."}, "notes": ["The moments are spins alone, and a site's is that within a sphere whose radius is about 0.4 of its atom's shortest bond.", "A label such as O5 counts that element's sites, in the structure's order.", "Dy is calculated as trivalent, with its 4f electrons held in the core, so their moment and levels are left out. Its PAW file is pslibrary's, regenerated with an added f projector that was set by agreement with VASP.", "In our tests on oxides, the gap in r²SCAN with a U missed measured ones by 0.5 eV on average, and was about as often too wide as too narrow."], "caution": "Some of these results are doubtful; see the notes after them.", "values": {"magnetic_order_without_4f_moments": "antiferromagnetic", "kind_of_order_is_decided_in_this_method": true, "net_moment_without_4f_moments_μB_per_formula_unit": 0.0, "site_moments_without_4f_moments_μB": {"Fe": [4.01, -4.01], "O5": [0.09, -0.09], "O4": [0.09, -0.09]}, "list_of_orders": [{"order": "the ground state's order (spins opposed in all of the Fe–Fe pairs at 3.34 Å, all at 5.15 Å, none at 5.46 Å, all at 6.42 Å and all at 6.71 Å)", "energy_meV_per_magnetic_atom": -18.1}, {"order": "spins opposed in all of the Fe–Fe pairs at 3.34 Å, all at 5.15 Å, none at 5.46 Å, none at 6.42 Å and none at 6.71 Å", "energy_meV_per_magnetic_atom": -17.8}, {"order": "spins opposed in all of the Fe–Fe pairs at 3.34 Å, all at 5.15 Å, half at 5.46 Å, half at 6.42 Å and all at 6.71 Å", "energy_meV_per_magnetic_atom": -14.2}, {"order": "spins opposed in all of the Fe–Fe pairs at 3.34 Å, all at 5.15 Å, half at 5.46 Å, half at 6.42 Å and none at 6.71 Å", "energy_meV_per_magnetic_atom": -14.2}, {"order": "parallel spins", "energy_meV_per_magnetic_atom": 0}]}, "structure": {"cell": {"a": 10.765, "b": 8.5, "c": 6.708, "beta": 117.71}, "sites": [["Dy", "4g", 0, 0.2116, 0], ["Fe", "4h", 0, 0.3028, 0.5], ["Ge", "4i", 0.2212, 0, 0.5154], ["Ge", "4i", 0.3002, 0, 0.0705], ["O", "4i", 0.1301, 0, 0.0309], ["O", "4i", 0.3166, 0, 0.8142], ["O", "4i", 0.3686, 0, 0.4656], ["O", "8j", 0.1124, 0.1651, 0.4024], ["O", "8j", 0.1128, 0.3213, 0.8298]], "relaxed_in": "r²SCAN+U (U = 2.5 eV on Fe)", "starting_structure": "a calculated one from the Materials Project"}, "ground_state": {"method": "r²SCAN+U", "program": "our DFT code", "energy_above_hull_meV_per_atom": 25}, "notes_on_the_results": {"notes": ["By their coarse meshes of k-points, the list's energies can be several meV off.", "In a separate calculation of its elastic constants at 0 K, a strain lowered the structure's energy, so it came out mechanically unstable. These values are for it undistorted.", "The crystal's relaxation began in space group P2_1/m with 44 atoms in the primitive cell, and ended within 0.03 Å of the higher symmetry of space group C2/m.", "Spins are opposed in all of the Fe–Fe pairs at 3.35 Å.", "This is the lowest state found from 18 collinear starts. The list's distances and energies, per Fe, are from rougher runs with fewer k-points, on the structure relaxed from parallel spins. With the two compared states relaxed and with the full k-points, this state lies 18.5 meV per Fe below parallel spins. The list leaves out further states, from −10.5 up."]}}